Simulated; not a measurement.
{"formula": "Sc2ZrZnC", "space_group": "P4/mmm", "property": "orbital make-up of the electronic states", "method": {"name": "r²SCAN, with Löwdin's projections of the states", "program": "our DFT code", "known_error": "In our tests on 61 crystals, our DFT code and VASP agreed within 0.05 eV on a centre and 1 point on a share nine times in ten, but another choice of orbitals often changes a share by 10 to 60% of itself, and typically moves a centre by 0.1 eV, or by 0.3 for an early metal's d and 0.7 for a metal's p."}, "notes": ["Our DFT code projects the states on free atoms' orbitals, made orthogonal by Löwdin's method, and our own script averages over energy, so counts and shares are approximate.", "A shell's centre is the mean energy of the middle 80% of its filled states, over all its element's atoms, and its marks are the means around their 10% and 90% points. Its count includes its share of the bonds, so a formally empty shell has one too.", "In our tests against measurement (in arXiv:1505.05245 and arXiv:2007.11150), r²SCAN put the d states of Zn and Cd 1.6 to 3.2 eV too high.", "Energies are from the Fermi level, and states are counted down to −17 eV. A shell may have gaps between its marks, so its centre is a mean and needn't be a level. Weight in a distant band can pull a mark far out, and the centre too.", "Densities of states are of both spins, and are converged to about 5%, except beside narrow peaks and in dips. Those at the Fermi level are averaged over about 0.1 eV, so beside a steep edge they take in its tail.", "The rest of the states lies in shells that aren't named, such as most elements' outer s, or in no orbital, as between the atoms. Most metals' empty p shells aren't projected on, so their neighbours' counts and shares take in part of that weight.", "The d shell of Sc is wide enough to take in part of the neighbours' states, so its weight in the filled states and at the Fermi level can be too high."], "values": {"filled_shells": {"Sc 3d": {"electrons_per_atom": 1.8, "centre_eV": -1.54, "lower_mark_eV": -5.5, "upper_mark_eV": -0.2}, "Zr 4d": {"electrons_per_atom": 3.1, "centre_eV": -1.6, "lower_mark_eV": -5.3, "upper_mark_eV": -0.2}, "Zn 3d": {"electrons_per_atom": 9.9, "centre_eV": -6.29, "lower_mark_eV": -6.3, "upper_mark_eV": -6.3}, "C 2p": {"electrons_per_atom": 3.5, "centre_eV": -2.63, "lower_mark_eV": -4.1, "upper_mark_eV": -1.3}}, "states_at_the_fermi_level_per_eV_per_atom": 0.42, "mean_states_per_eV_per_atom_in_ranges_from_the_fermi_level": {"−1.5 to 0 eV": 0.8, "−0.3 to 0 eV": 0.96, "0 to 0.3 eV": 0.31, "0 to 1.5 eV": 0.45}, "shares_at_the_fermi_level_percent": {"Sc 3d": 50, "Zr 4d": 32, "C 2p": 2, "Zn 3d": 1, "the rest": 15}, "states_at_the_fermi_level_per_eV_per_atom_of_its_element": {"Sc 3d": 0.53, "Zr 4d": 0.67, "Zn 3d": 0.012, "C 2p": 0.046}}, "structure": {"cell": {"a": 4.456, "c": 4.55}, "sites": [["Sc", "2e", 0, 0.5, 0.5], ["Zr", "1a", 0, 0, 0], ["Zn", "1c", 0.5, 0.5, 0], ["C", "1b", 0, 0, 0.5]], "relaxed_in": "r²SCAN", "starting_structure": "a calculated one from the Alexandria database"}, "ground_state": {"method": "r²SCAN", "program": "our DFT code", "energy_above_hull_meV_per_atom": 65, "magnetic_order": "none"}, "notes_on_the_results": {"notes": ["Within 1.5 eV of the Fermi level the density of states, per eV and atom and averaged over about 0.1 eV, is highest (1.69) at −0.35 eV. It stays above half of that from −0.62 to −0.12 eV. Within 1.5 eV of the Fermi level it is lowest (0.30) at +0.20 eV."]}, "run_times": {"this_property": ["Our DFT code, r²SCAN single point with density of states (5 atoms, 8×8×8 k-mesh, 15×15×15 k-mesh for the density of states): 20 s on 4 vCPUs (AMD EPYC)."]}}